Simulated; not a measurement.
{"formula": "WCo2Rh", "space_group": "Amm2", "property": "electric field gradients and quadrupole couplings", "method": {"name": "r²SCAN", "program": "dft", "known_error": "In our tests on 74 crystals, none a known magnet or with a U, 83 quadrupole couplings lay typically 10% from the measured ones, but small ones can be far off, and in four salts with nearly degenerate d orbitals Fe's Mössbauer splittings were mostly 1.6 to 3 times too large."}, "notes": ["The gradients are for atoms at rest. Vzz is the tensor's principal value of largest size. A coupling is the size of eQVzz/h, for the isotope's tabulated quadrupole moment Q (Stone, IAEA, INDC(NDS)-0833, 2021). A site's number counts its element's sites in the structure's order.", "Spin–orbit coupling is left out, which can move the gradients at and beside W. In our tests it moved some heavy elements' by next to nothing, and Bi's in Bi₂Se₃ by over half.", "We haven't compared a gradient at W1 and W2 with measurement, so the known error doesn't cover it.", "The gradients are those of the magnetic state, whose order, uneven filling of the orbitals or slight distortion can give a site a gradient or an asymmetry that the structure's symmetry forbids. Where it makes a site's atoms differ, the largest is given. An NQR line leaves out the hyperfine field of that order, which would split it.", "The remaining notes are on the crystal's structure and ground state.", "r²SCAN puts the magnetic metals Cr, Fe and Co too low in energy beside many of their compounds, so one that has been made can seem unstable, most of all where that element is among its competing phases.", "r²SCAN can give a metal moments that are too large, or that the real one lacks, and can choose the wrong order."], "caution": "Some of these results are doubtful; see the notes after them.", "values": {"sites": {"W1": {"Vzz_1e21_V_per_m2": -11.8, "asymmetry": 0.63}, "W2": {"Vzz_1e21_V_per_m2": -4.25, "asymmetry": 0.32}, "Co1": {"Vzz_1e21_V_per_m2": 2.57, "asymmetry": 0.03, "Vzz_axis": "along b (towards a neighbouring W)", "isotope": "59Co", "quadrupole_coupling_size_MHz": 26.1, "highest_NQR_line_MHz": 5.58}, "Co2": {"Vzz_1e21_V_per_m2": -1.03, "asymmetry": 0.86, "Vzz_axis": "along a", "isotope": "59Co", "quadrupole_coupling_size_MHz": 10.4, "highest_NQR_line_MHz": 2.06}, "Co3": {"Vzz_1e21_V_per_m2": 3.39, "asymmetry": 0.94, "Vzz_axis": "towards a neighbouring W", "isotope": "59Co", "quadrupole_coupling_size_MHz": 34.4, "highest_NQR_line_MHz": 6.68}, "Rh": {"Vzz_1e21_V_per_m2": 3.43, "asymmetry": 0.97}}}, "structure": {"cell": {"a": 4.219, "b": 5.251, "c": 9.073}, "sites": [["W", "2a", 0, 0, 0], ["W", "2b", 0.5, 0, 0.3419], ["Co", "2a", 0, 0, 0.5077], ["Co", "2b", 0.5, 0, 0.838], ["Co", "4d", 0, 0.2478, 0.7603], ["Rh", "4e", 0.5, 0.2453, 0.5928]], "relaxed_in": "r²SCAN", "starting_structure": "a calculated one from the Open Quantum Materials Database"}, "ground_state": {"method": "r²SCAN", "program": "dft", "energy_above_hull_meV_per_atom": 90, "magnetic_order": "antiferromagnetic"}, "notes_on_the_results": {"notes": ["At Co2, a coarser mesh of k-points changes the gradient by 5%.", "By Löwdin's projections, Co1's d orbitals hold 7.79 electrons, and dxy + dx²−y² − (dxz + dyz)/2 − dz² is +0.06, with z along the axis of Vzz; Co2's d orbitals hold 7.78 electrons, and dxy + dx²−y² − (dxz + dyz)/2 − dz² is −0.02, with z along the axis of Vzz; Co3's d orbitals hold 7.77 electrons, and dxy + dx²−y² − (dxz + dyz)/2 − dz² is +0.08, with z along the axis of Vzz. These counts move charge from anions to cations, so they compare only between sites with like neighbours, and to about 0.03 electron. A positive imbalance makes Vzz more positive, but uneven p orbitals, which aren't counted, often outweigh it.", "At W1, W2 and Rh, a coarser mesh of k-points may change the gradient by up to a quarter, or by 0.04 × 10²¹ V/m² where it is small.", "Where the asymmetry is near 1, Vzz's sign and axis say little."]}, "run_times": {"this_property": ["r²SCAN single point with electric field gradients, 2 runs (16 atoms, spin-polarised): 80 s (432 k-points) and 3.1 min (936 k-points) on 16 vCPUs (Intel Xeon).", "r²SCAN single point (16 atoms, 432 k-points, spin-polarised): 1.9 min on 16 vCPUs (Intel Xeon).", "Together these used 1.7 vCPU-hours."]}}